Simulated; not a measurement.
{"formula": "Na2LiMnH6", "space_group": "Fm-3m", "property": "electric field gradients and quadrupole couplings", "method": {"name": "r²SCAN", "program": "dft", "known_error": "In our tests on 74 crystals, none a known magnet or with a U, 83 quadrupole couplings lay typically 10% from the measured ones, but small ones can be far off, and in four salts with nearly degenerate d orbitals Fe's Mössbauer splittings were mostly 1.6 to 3 times too large."}, "notes": ["The gradients are for atoms at rest. Vzz is the tensor's principal value of largest size. A coupling is the size of eQVzz/h, for the isotope's tabulated quadrupole moment Q (Stone, IAEA, INDC(NDS)-0833, 2021).", "Our tests had no ²H.", "The remaining notes are on the crystal's structure and ground state.", "r²SCAN can choose the wrong magnetic order, or give one to a crystal that really has none."], "caution": "The crystal's structure or ground state is in some doubt; see the notes after the results.", "structure": {"cell": {"a": 7.186}, "sites": [["Na", "8c", 0.25, 0.25, 0.25], ["Li", "4a", 0, 0, 0], ["Mn", "4b", 0.5, 0.5, 0.5], ["H", "24e", 0.2704, 0, 0]], "relaxed_in": "r²SCAN", "starting_structure": "a calculated one from the Alexandria database"}, "values": {"sites": {"Na": {"Vzz_1e21_V_per_m2": -0.29, "asymmetry": 0.0, "isotope": "23Na", "quadrupole_coupling_size_MHz": 0.733, "highest_NQR_line_MHz": 0.366}, "Li": {"Vzz_1e21_V_per_m2": 0.005, "asymmetry": 0.0, "isotope": "7Li", "quadrupole_coupling_size_MHz": 0.005, "highest_NQR_line_MHz": 0.0025}, "Mn": {"Vzz_1e21_V_per_m2": 13.7, "asymmetry": 0.0, "isotope": "55Mn", "quadrupole_coupling_size_MHz": 109, "highest_NQR_line_MHz": 32.8}, "H": {"Vzz_1e21_V_per_m2": 1.02, "asymmetry": 0.0, "Vzz_axis": "along ⟨100⟩ (towards a neighbouring Mn)", "isotope": "2H", "quadrupole_coupling_size_MHz": 0.07, "highest_NQR_line_MHz": 0.053}}}, "ground_state": {"method": "r²SCAN", "program": "dft", "energy_above_hull_meV_per_atom": 5, "magnetic_order": "antiferromagnetic"}, "notes_on_the_results": {"notes": ["Among the atoms of H, Vzz lies along 3 different directions.", "The gradients are those of the magnetic state, whose order, uneven filling of the orbitals or slight distortion can give a site a gradient or an asymmetry that the structure's symmetry forbids. Where it makes a site's atoms differ, the largest is given. Vzz runs from +0.97 to +1.02 at H. An NQR line leaves out the hyperfine field of that order, which would split it.", "The remaining notes are on the crystal's structure and ground state.", "In its magnetic order, a distortion strains the crystal by up to 1.2% and shifts atoms by up to 0.02 Å, which is averaged out in the structure that is given.", "Without a U, the gap in r²SCAN of a compound with moments on an open d shell can be several times too narrow."]}, "run_times": {"this_property": ["r²SCAN single point with electric field gradients (20 atoms, 200 k-points, spin-polarised): 23 s on 4 vCPUs (Intel Xeon)."]}}